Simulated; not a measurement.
{"formula": "YPuO2Te", "space_group": "I4mm", "property": "electric field gradients and quadrupole couplings", "method": {"name": "r²SCAN", "program": "dft", "known_error": "In our tests on 74 crystals, none a known magnet or with a U, 83 quadrupole couplings lay typically 10% from the measured ones, but small ones can be far off, and in four salts with nearly degenerate d orbitals Fe's Mössbauer splittings were mostly 1.6 to 3 times too large."}, "notes": ["The gradients are for atoms at rest. Vzz is the tensor's principal value of largest size. A coupling is the size of eQVzz/h, for the isotope's tabulated quadrupole moment Q (Stone, IAEA, INDC(NDS)-0833, 2021).", "Spin–orbit coupling is left out, which can move the gradients at and beside Pu and Te. In our tests it moved some heavy elements' by next to nothing, and Bi's in Bi₂Se₃ by over half.", "The remaining notes are on the crystal's structure and ground state.", "A partly filled 5f shell has several states in r²SCAN, and a calculation can end in one that is up to 0.1 eV per atom above the lowest, with another gap and another ranking of the magnetic orders.", "r²SCAN puts the filled 5f levels of plutonium too high and the empty ones too low, so the real gap may be much wider than r²SCAN's, as it was by 1.5 to 2 eV in our tests of three dioxides.", "r²SCAN can choose the wrong magnetic order, or give one to a crystal that really has none."], "caution": "Some of these results are doubtful; see the notes after them.", "structure": {"cell": {"a": 3.964, "c": 12.64}, "sites": [["Y", "2a", 0, 0, 0], ["Pu", "2a", 0, 0, 0.3191], ["O", "4b", 0, 0.5, 0.4152], ["Te", "2a", 0, 0, 0.6598]], "relaxed_in": "r²SCAN", "starting_structure": "a calculated one from the Alexandria database"}, "values": {"sites": {"Y": {"Vzz_1e21_V_per_m2": 7.92, "asymmetry": 0.0}, "Pu": {"Vzz_1e21_V_per_m2": null}, "O": {"Vzz_1e21_V_per_m2": -0.97, "asymmetry": 0.24, "isotope": "17O", "quadrupole_coupling_size_MHz": 0.602, "highest_NQR_line_MHz": 0.179}, "Te": {"Vzz_1e21_V_per_m2": -2.44, "asymmetry": 0.43}}}, "ground_state": {"method": "r²SCAN", "program": "dft", "energy_above_hull_meV_per_atom": 4, "magnetic_order": "ferromagnetic", "kind_of_order_is_decided_in_this_method": false}, "notes_on_the_results": {"notes": ["In 10²¹ V/m², Vzz comes out as −4.15 (asymmetry 0.96) at Pu. That isn't given as a value, since the f shell may be partly filled, and this calculation can't be relied on for which of its orbitals are filled.", "By Löwdin's projections, O's p orbital along the axis of Vzz holds 1.65 electrons, and the two across it 1.64 each on average. These counts move charge from anions to cations, so they compare only between sites with like neighbours, and to about 0.03 electron. In our tests an imbalance of under 0.2 electron followed the gradient poorly.", "The gradients are those of the magnetic state, whose order, uneven filling of the orbitals or slight distortion can give a site a gradient or an asymmetry that the structure's symmetry forbids. Where it makes a site's atoms differ, the largest is given. Vzz runs from −0.97 to +0.40 at O. An NQR line leaves out the hyperfine field of that order, which would split it.", "Where the asymmetry is near 1, Vzz's sign and axis say little.", "The remaining notes are on the crystal's structure and ground state.", "The ground state's moments on plutonium are the spins alone, without the orbital moments that spin–orbit coupling brings. The real moments on plutonium, and their order, may be quite different, or they may vanish.", "A distortion to a lower symmetry strains the crystal by up to 0.5% and shifts atoms by up to 0.06 Å, which is averaged out in the structure that is given."]}, "run_times": {"this_property": ["r²SCAN single point with electric field gradients (10 atoms, 288 k-points, spin-polarised): 3.5 min on 16 vCPUs (Intel Xeon).", "r²SCAN single point (10 atoms, 288 k-points, spin-polarised): 2.5 min on 16 vCPUs (Intel Xeon).", "Together these used 95 vCPU-minutes."]}}